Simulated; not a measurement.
{"formula": "BaSnO3", "space_group": "Pm-3m", "property": "point defect", "of": {"defect": "N on O's site"}, "method": {"name": "r²SCAN supercell at one k-point, searched from several starting structures in PBEsol, corrected for its size, and set against HSE06's band edges, with the energies of the states that are stable or nearly so from a larger supercell of 130 atoms", "program": "VASP 6.6.1, with our DFT code for the band edges and the permittivity, and pydefect 0.10.1 for the correction", "known_error": "Twenty-four acceptors' levels were 0.26 eV from measured ones on average, and mostly too deep; formation energies were 0.5 eV off for Schottky and Frenkel pairs, nearly all in halides, and a like calculation of neutral oxygen vacancies was 0.8 eV off; those tests had no larger supercell, with which 21 acceptors' error fell from 0.22 to 0.16 eV."}, "notes": ["Charges from +1 to −1 were calculated, in a supercell of 60 atoms whose images lie 10.1 Å apart. There, at one mean-value k-point, away from Γ, VASP relaxed seven defect structures with PBEsol, and then, with r²SCAN, the best at each charge that the defect held. A relaxation stops, often at its first step in the second functional, once it is predicted to gain under 4 meV more in the first or 8 meV in the second, and that gain is counted. One that runs out of steps may have up to 50 meV left. The size correction (after Kumagai and Oba) uses a static permittivity of 18.3.", "N₂ and O₂ are taken as no richer than at 1000 K and 1 bar, and all else is at 0 K.", "Each charge's spin was chosen in PBEsol, at a k-point that splits degenerate levels, so a higher one may be the true one. Only the nearest neighbours are listed, so longer bonds may be left out. HSE06 often makes so wide a gap too narrow, by a few tenths of an eV or, in the widest, by over 2 eV, so levels may lie further from one edge or both than is given, and one just inside the true gap may be missed. The edges' error also passes into the formation energies of charged states, and of those with a shallow or localised carrier.", "The remaining notes are on the crystal's structure and ground state.", "The gap of an oxide of Zn, Cd, In or tetravalent Sn in r²SCAN is often half the real one."], "structure": {"cell": {"a": 4.131}, "sites": [["Ba", "1a", 0, 0, 0], ["Sn", "1b", 0.5, 0.5, 0.5], ["O", "3c", 0, 0.5, 0.5]], "relaxed_in": "r²SCAN", "starting_structure": "a measured one from the Crystallography Open Database"}, "values": {"host_band_gap_eV": 2.51, "stable_charges": [1, 0, -1], "transition_levels": [{"charges": "+1/0", "above_valence_band_eV": 1.33, "below_conduction_band_eV": 1.18}, {"charges": "0/-1", "above_valence_band_eV": 2.3, "below_conduction_band_eV": 0.21}], "formation_energy_with_fermi_level_at_valence_band_top_eV": {"+1": 1.58, "0": 2.91, "-1": 5.22}, "formation_energy_with_fermi_level_in_mid_gap_eV": 2.84, "growth_for_these_energies": {"favours_the_defect": "most", "chemical_potentials_from_elements_at_0_K_eV": {"N": -1.03, "O": -3.16}, "in_equilibrium_with": ["N₂ gas at 1000 K and 1 bar", "elemental Sn", "solid Ba₄Sn₃O₁₀ (structure by analogy)"]}, "unpaired_electrons": {"+1": 2, "0": 1, "-1": 0}, "capture_of_a_carrier": {"charge_before": -1, "captures": "hole", "zero_phonon_line_eV": 2.3, "relaxation_energy_eV": 0.86, "mean_phonon_energy_meV": 46, "huang_rhys_factor": 18.8, "classical_barrier_to_nonradiative_capture_eV": 0.6, "emission_peak_if_radiative_eV": 1.44, "emission_width_at_300_K_eV": 0.56}}, "ground_state": {"method": "r²SCAN", "program": "our DFT code", "energy_above_hull_meV_per_atom": 0, "magnetic_order": "none"}, "notes_on_the_results": {"notes": ["Aligned by the mean electrostatic potential, HSE06's valence-band top lies 0.83 eV below r²SCAN's, and its conduction-band bottom 0.12 eV above r²SCAN's, whose gap is 1.56 eV with the supercell's settings. These values leave out spin–orbit coupling, which hardly changes the ground state's gap. Unless it is said below, a deep level stays put while those edges move, so its depth changes by that edge's shift.", "With r²SCAN, VASP also relaxed the states that are stable or nearly so in a larger supercell, of 130 atoms whose images lie 13.1 Å apart, and corrected them likewise. That changed their energies by −0.03 eV at +1, 0.00 eV at 0 and −0.02 eV at −1. The results include those changes, while the structures, the relaxation that follows a capture and any other state's energy are the first cell's. Counting from the valence-band top, the first cell alone gave (+1/0) at 1.30 eV; (0/−1) at 2.32 eV.", "At a charge of −1, it has 2 Sn at 2.02 Å and 4 Ba at 2.88 Å, where O had 2 Sn at 2.07 Å and 4 Ba at 2.92 Å. At a charge of 0, with one unpaired electron and 76% of the atoms' spin on one N, it has 2 Sn at 2.09 Å and 4 Ba at 2.94 Å, where O had 2 Sn at 2.07 Å and 4 Ba at 2.92 Å. At a charge of +1, with two unpaired electrons and 72% of the atoms' spin on one N, it has 2 Sn at 2.17 Å and 4 Ba at 3.00 Å, where O had 2 Sn at 2.07 Å and 4 Ba at 2.92 Å.", "At a charge of −1 the defect can capture a hole from the valence-band top, which frees 2.30 eV. The atoms then move, by 2.1 amu^½ Å in mass-weighted distance, and give 0.86 eV to phonons, so the emission peaks at 1.44 eV. Of that relaxation, 0.35 eV is the correction for the cell's size, mostly for the ions' polarisation beyond it. The motion and its forces are only those within the cell. By the forces that set off that motion, the phonons' mean energy is 46 meV, and so the Huang–Rhys factor is 19. That makes the band 0.47 eV wide at half its height in the cold, and 0.56 eV at 300 K. The two states' parabolas cross 0.60 eV up, which is the classical barrier to capture without light. Any error in HSE06's gap passes into these energies. Stiff modes rule the phonons' mean energy, so the Huang–Rhys factor is a lower bound. The hole is taken from its band's edge, though by this method it first traps itself in this crystal, by 0.23 eV, which would lower the zero-phonon line by as much. In our tests in GaN, this method's emission peaks were 0.15 to 0.9 eV too low."]}, "run_times": {"this_property": ["Our DFT code, r²SCAN single point (5 atoms, 128 k-points): 4 s on 4 vCPUs (AMD EPYC).", "Our DFT code, HSE06 single point (5 atoms, 128 k-points): 8 s on 16 vCPUs (AMD EPYC).", "Our DFT code, r²SCAN single point with band energies (5 atoms, 256 k-points, bands at 4 k-points): 4 s on 4 vCPUs (AMD EPYC).", "Our DFT code, r²SCAN DFPT Γ-point phonons, permittivity and Born charges with their ground state (5 atoms, 256 k-points, further k-points of its own for the field's response): 19 s on 4 vCPUs (AMD EPYC).", "pydefect, finite-size charge corrections, 10 runs: 2 to 3 s each on 4 vCPUs, summing to 27 s.", "Its runs, timed or not, include those on the perfect crystal, and any on an element, but not those behind its hull of competing phases."]}}